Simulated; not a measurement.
{"formula": "Ho5Sb3", "space_group": "P6_3/mcm", "property": "surface energy and work function", "of": {"face": "(0 0 0 1)", "terminations": ["2 Ho, with Ho3Sb3 at 1.55 Å beneath it as cut", "Ho3Sb3, with 2 Ho at 1.55 Å beneath it as cut"]}, "method": {"name": "r²SCAN+rVV10 on a slab", "program": "our DFT code", "known_error": "In our r²SCAN tests on four faces of Fe and Ni, work functions were 0.25 to 1.0 eV too low, and Fe's mean surface energy matched measurement; other magnets' are untested."}, "notes": ["The slab was started in the crystal's magnetic order, and no other was tried at the face.", "The surface stress is rough: in our test on one face of a metal, it went from 0.8 to 1.9 N/m with the mesh and the thickness.", "The cut breaks 20.6 Ho–Ho (3.10 to 3.80 Å) and 17.6 Ho–Sb (3.15 to 3.34 Å) bonds per nm², for the two new faces together.", "The slab's two sides differ, so its energy and stress are their means, and any pair of numbers is in the order of the terminations.", "The slab is bare and stoichiometric. A learned potential (PET-OMat) chose its cut and starting positions, from which r²SCAN+rVV10 relaxed it, with its middle held. A reconstruction may have been missed, and no other thickness was tried.", "The values leave out spin–orbit coupling.", "The remaining notes are on the crystal's structure and ground state.", "Ho is calculated as trivalent, with its 4f electrons held in the core, so their moment and levels are left out. Its PAW file is pslibrary's, regenerated with an added f projector that was set by agreement with VASP.", "The ground state's values with spin–orbit coupling are our DFT code's without it, plus the changes that VASP finds in r²SCAN, since our DFT code can't add it with our PAW files that hold 4f electrons in the core."], "caution": "The crystal's structure or ground state is in some doubt; see the notes after the results.", "structure": {"cell": {"a": 8.867, "c": 6.207}, "sites": [["Ho", "4d", "1/3", "2/3", 0], ["Ho", "6g", 0.2475, 0, 0.25], ["Sb", "6g", 0.6121, 0, 0.25]], "relaxed_in": "r²SCAN+rVV10", "starting_structure": "a calculated one from the Materials Project", "slab": {"atoms": 32, "thickness_A": 12.4, "surface_cell": {"a": 8.87, "b": 8.87, "gamma": 120.0}}}, "values": {"mean_surface_energy_J_per_m2": 1.16, "work_function_eV": [3.1, 3.67], "mean_tensile_surface_stress_averaged_over_directions_N_per_m": 1.1, "outer_atoms_move_out_from_slab_middle_A": [{"Ho": 0.0}, {"Ho": -0.15, "Sb": 0.05}]}, "ground_state": {"method": "r²SCAN+rVV10", "program": "our DFT code", "energy_above_hull_meV_per_atom": 0, "magnetic_order_without_4f_moments": "ferromagnetic", "kind_of_order_is_decided_in_this_method": false}, "notes_on_the_results": {"notes": ["Another cut of this face gives 1.19 J/m².", "The remaining notes are on the crystal's structure and ground state.", "Learned potentials relaxed some other structures of this formula and put them higher, and DFT didn't calculate them, so one may still be lower.", "The magnetic order is undecided, since a rougher run with opposed spins, which are slight within the atomic spheres, ended near or below parallel spins and wasn't followed up. DFT often gives a metal weak moments, outside its 4f shells, that the real one lacks, so this one's may not be real. In the real crystal, ordered 4f spins can induce such weak moments, and set their order."]}, "run_times": {"this_property": ["The learned potential PET-OMat, first guess at the structure, which DFT may not use (16 atoms): 8 s on 4 vCPUs (AMD EPYC).", "The learned potential PET-OMat, screening and relaxations of candidate slabs, 3 runs (at most 96 atoms): from 43 s (1 face) to 1.9 min (11 faces) on 16 vCPUs, summing to 3.5 min.", "Our DFT code, r²SCAN+rVV10 relaxation in a fixed cell, 5 runs (spin-polarised, cell with vacuum): from 82 s (32 atoms, 25 k-points, 5 steps) to 15 min (48 atoms, 20 k-points, 5 steps) on 16 vCPUs (AMD EPYC), summing to 29 min.", "Our DFT code, r²SCAN+rVV10 single point, 8 runs (spin-polarised): from 42 s (16 atoms, 539 k-points) to 24 min (48 atoms, 35 k-points, cell with vacuum) on 16 vCPUs (AMD EPYC), summing to 47 min.", "Together these used 21 vCPU-hours.", "These runs were for 5 cuts of its faces together."]}}